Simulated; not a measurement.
{"formula": "RbMnScTe3", "space_group": "Cmcm", "property": "magnetic ordering temperature, exchange couplings and magnons", "method": {"name": "r²SCAN linear response, with a classical Monte Carlo", "program": "The DFT code and UppASD 6.0.2", "known_error": "On insulators it came within a fifth of the measured ordering temperature for 10 of 16 in our first test, but within a quarter for only 3 of 11 in a second, where it gave 0.5 to 5 times the measured one."}, "notes": ["The spins are turned slightly, with all the electrons free to relax, and the energy is mapped on E = −Σ J e·e over pairs of unit vectors, so a positive J favours parallel spins.", "The response is on a k-mesh of 24 points, with 252 empty bands and a smearing of 0.05 eV.", "The Curie–Weiss temperature is much rougher than an ordering temperature, and can have the wrong sign where couplings compete.", "A coupling's neighbours are the number of such pairs that an atom of its first site has, on average.", "With the same couplings, quantum spins S would have mean-field and Curie–Weiss temperatures (S + 1)/S times as large as these classical ones.", "For Cr, Mn, Fe and Ni, r²SCAN's couplings are about 1.1 to 1.7 times too strong (judging by Alaei et al., arXiv:2504.15764). Classical spins order too low, which partly hides that in the temperature.", "The values leave out spin–orbit coupling.", "The remaining notes are on the crystal's structure and ground state.", "Without a U, the gap in r²SCAN+rVV10 of a compound with moments on an open d shell can be several times too narrow.", "With spin–orbit coupling a gap in r²SCAN+rVV10 is usually too narrow, so it needn't be nearer the real one than the gap without.", "r²SCAN+rVV10 can choose the wrong magnetic order, or give one to a crystal that really has none."], "caution": "Some of these results are doubtful; see the notes after them.", "values": {"neel_temperature_K": 135, "mean_field_temperature_K": 262, "curie_weiss_temperature_K": -320, "model_keeps_the_order": true, "magnon_bandwidth_meV": 32, "fastest_magnon_speed_km_per_s": 21, "mean_spins_with_what_they_induce_μB": {"Mn": 4.86}, "chief_couplings": [{"pair": "Mn–Mn", "distance_Å": 4.27, "neighbours": 2, "spins": "opposed", "J_meV": -17.4}, {"pair": "Mn–Mn", "distance_Å": 5.76, "neighbours": 2, "spins": "parallel", "J_meV": -4.2}, {"pair": "Mn–Mn", "distance_Å": 7.17, "neighbours": 4, "spins": "opposed", "J_meV": -10.0}, {"pair": "Mn–Mn", "distance_Å": 9.07, "neighbours": 4, "spins": "half opposed", "J_meV": -0.19}]}, "structure": {"cell": {"a": 4.269, "b": 16.026, "c": 11.262}, "sites": [["Rb", "4c", 0, 0.2513, 0.25], ["Mn", "4c", 0, 0.5384, 0.25], ["Sc", "4a", 0, 0, 0], ["Te", "4c", 0, 0.9354, 0.25], ["Te", "8f", 0, 0.376, 0.5475]], "relaxed_in": "r²SCAN+rVV10", "starting_structure": "a calculated one from the Alexandria database"}, "ground_state": {"method": "r²SCAN+rVV10", "program": "dft", "energy_above_hull_meV_per_atom": 0, "magnetic_order": "antiferromagnetic"}, "notes_on_the_results": {"notes": ["In this calculation it is an insulator.", "All of one atom's couplings add up to: Mn +67.8 meV. In such a sum each counts as positive where it favours this order. The model fades them out between 7 and 14 Å, and each sum is of the faded ones, though the chief couplings are given whole. In the model, parallel spins lie 75 meV per spin above this order, with the structure held.", "In the model this order is stable against every small turn, so no spiral, canting or other order lies lower.", "In one direction its order has next to no stiffness, since its layers or chains are hardly coupled or since couplings cancel, and a lone layer or chain of such spins never quite orders. So the Monte Carlo's figure is only an estimate: the temperature at which the order spreads across the finite sample that was simulated, or across one of its layers. Whether and where the real crystal orders would depend on its anisotropy and on quantum fluctuations, which are left out.", "The magnons are from linear spin-wave theory without anisotropy. The long waves' speed in the slowest direction couldn't be settled.", "The remaining notes are on the crystal's structure and ground state.", "The ground state's band edges weren't searched for again with spin–orbit coupling, so its gap with that may be too wide."]}, "run_times": {"this_property": ["r²SCAN single point (24 atoms, 20 k-points, spin-polarised, light settings): 20 s on 16 vCPUs (Intel Xeon).", "r²SCAN single point with exchange couplings (24 atoms, 24 k-points, spin-polarised): 5.0 min on 32 vCPUs (Intel Xeon).", "UppASD, classical Heisenberg Monte Carlo temperature scan with the model's ground state and spin waves (4 spins and 124 couplings per cell, supercells of some thousands of spins): 45 s on 16 vCPUs (AMD EPYC).", "Together these used 3.0 vCPU-hours."]}}